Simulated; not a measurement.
{"series": "Ions by the loss of Cl from SnEt₃₋ₙClₙ, in the gas", "what_changes": "the number of Et ligands that Cl replaces, n", "about": "These values are gathered from the members' own records, and the series may have further members that aren't given here. A pair of members is compared in the methods that have both. The methods disagree on it if two put it in opposite orders, each by more than any stated margin, and it's otherwise too close to tell if one is within that margin. Signs are counted likewise. A percentage is null where the mean size is within the margin. Agreement between methods doesn't show that they're right.", "quantities": [{"quantity": "the threshold at 0 K of dissociative attachment, with the electron on what is lost, in eV", "methods_and_checks": ["A threshold is the least energy that an electron has to bring for the parts at rest, with no barrier or resonance calculated, and a negative one means that the step gives out energy. Single points in PySCF, in a triple-zeta basis with diffuse functions (quadruple zeta for CCSD(T)), on ωB97X-D3(BJ) structures, with a shared spin–orbit shift and, unless the value is vertical, zero-point energy. A member may never have been made. Each ion has the lowest form that any start reached. Other isomers weren't searched for, and may lie lower. Thresholds of attachment aren't checked against measurements."], "members": [{"member": "e⁻ + SnEt2Cl → SnEt2 + Cl⁻", "ωB97M-V": -0.49, "PBE0-D3(BJ)": -0.36, "r²SCAN-D4": -0.29, "B2GP-PLYP-D3(BJ)": -0.48, "CCSD(T)": -0.51}, {"member": "e⁻ + SnEtCl2 → SnEtCl + Cl⁻", "ωB97M-V": -0.96, "PBE0-D3(BJ)": -0.81, "r²SCAN-D4": -0.73, "B2GP-PLYP-D3(BJ)": -0.95, "CCSD(T)": -0.97}, {"member": "e⁻ + SnCl3 → SnCl2 + Cl⁻", "ωB97M-V": -1.74, "PBE0-D3(BJ)": -1.61, "r²SCAN-D4": -1.56, "B2GP-PLYP-D3(BJ)": -1.77, "CCSD(T)": -1.76}], "agreement": {"margin": 0.05, "all methods": {"on_each_member's_sign": {"agree": 3, "disagree": 0}, "on_each_pair's_order": {"agree": 3, "disagree": 0}}, "PBE0-D3(BJ) against ωB97M-V": {"on_each_member's_sign": {"agree": 3, "disagree": 0}, "on_each_pair's_order": {"agree": 3, "disagree": 0}, "mean_difference": 0.137, "mean_absolute_difference_as_percent_of_the_mean_size": 12.9, "mean_absolute_difference_in_changes_between_members_as_percent_of_their_mean_size": 1.6}, "r²SCAN-D4 against ωB97M-V": {"on_each_member's_sign": {"agree": 3, "disagree": 0}, "on_each_pair's_order": {"agree": 3, "disagree": 0}, "mean_difference": 0.203, "mean_absolute_difference_as_percent_of_the_mean_size": 19.1, "mean_absolute_difference_in_changes_between_members_as_percent_of_their_mean_size": 4.0}, "B2GP-PLYP-D3(BJ) against ωB97M-V": {"on_each_member's_sign": {"agree": 3, "disagree": 0}, "on_each_pair's_order": {"agree": 3, "disagree": 0}, "mean_difference": -0.00333, "mean_absolute_difference_as_percent_of_the_mean_size": 1.6, "mean_absolute_difference_in_changes_between_members_as_percent_of_their_mean_size": 3.2}, "CCSD(T) against ωB97M-V": {"on_each_member's_sign": {"agree": 3, "disagree": 0}, "on_each_pair's_order": {"agree": 3, "disagree": 0}, "mean_difference": -0.0167, "mean_absolute_difference_as_percent_of_the_mean_size": 1.6, "mean_absolute_difference_in_changes_between_members_as_percent_of_their_mean_size": 0.8}}}, {"quantity": "the threshold at 0 K of dissociative ionisation, in eV", "methods_and_checks": ["A threshold is the least energy that an electron has to bring for the parts at rest, with no barrier or resonance calculated, and a negative one means that the step gives out energy. Single points in PySCF, in a triple-zeta basis with diffuse functions (quadruple zeta for CCSD(T)), on ωB97X-D3(BJ) structures, with a shared spin–orbit shift and, unless the value is vertical, zero-point energy. A member may never have been made. Each ion has the lowest form that any start reached. Other isomers weren't searched for, and may lie lower. The check that follows covers only the members that are marked as within it. On 16 measured thresholds of dissociative ionisation (of halomethanes, three hydrides and three carbonyls), ωB97M-V is off by a mean of 0.25 eV (2.1%), which passes the limit of 3% that was set beforehand, as do its trends."], "members": [{"member": "e⁻ + SnEt2Cl → SnEt2⁺ + Cl + 2 e⁻", "ωB97M-V": 10.47, "PBE0-D3(BJ)": 10.41, "r²SCAN-D4": 10.5, "B2GP-PLYP-D3(BJ)": 10.38, "CCSD(T)": 10.49}, {"member": "e⁻ + SnEtCl2 → SnEtCl⁺ + Cl + 2 e⁻", "ωB97M-V": 10.75, "PBE0-D3(BJ)": 10.69, "r²SCAN-D4": 10.73, "B2GP-PLYP-D3(BJ)": 10.64, "CCSD(T)": 10.75}, {"member": "e⁻ + SnCl3 → SnCl2⁺ + Cl + 2 e⁻", "ωB97M-V": 11.79, "PBE0-D3(BJ)": 11.76, "r²SCAN-D4": 11.83, "B2GP-PLYP-D3(BJ)": 11.71, "CCSD(T)": 11.77}], "agreement": {"margin": 0.05, "all methods": {"on_each_member's_sign": {"agree": 3, "disagree": 0}, "on_each_pair's_order": {"agree": 3, "disagree": 0}}, "PBE0-D3(BJ) against ωB97M-V": {"on_each_member's_sign": {"agree": 3, "disagree": 0}, "on_each_pair's_order": {"agree": 3, "disagree": 0}, "mean_difference": -0.05, "mean_absolute_difference_as_percent_of_the_mean_size": 0.5, "mean_absolute_difference_in_changes_between_members_as_percent_of_their_mean_size": 2.3}, "r²SCAN-D4 against ωB97M-V": {"on_each_member's_sign": {"agree": 3, "disagree": 0}, "on_each_pair's_order": {"agree": 3, "disagree": 0}, "mean_difference": 0.0167, "mean_absolute_difference_as_percent_of_the_mean_size": 0.3, "mean_absolute_difference_in_changes_between_members_as_percent_of_their_mean_size": 4.5}, "B2GP-PLYP-D3(BJ) against ωB97M-V": {"on_each_member's_sign": {"agree": 3, "disagree": 0}, "on_each_pair's_order": {"agree": 3, "disagree": 0}, "mean_difference": -0.0933, "mean_absolute_difference_as_percent_of_the_mean_size": 0.8, "mean_absolute_difference_in_changes_between_members_as_percent_of_their_mean_size": 2.3}, "CCSD(T) against ωB97M-V": {"on_each_member's_sign": {"agree": 3, "disagree": 0}, "on_each_pair's_order": {"agree": 3, "disagree": 0}, "mean_difference": 0.0, "mean_absolute_difference_as_percent_of_the_mean_size": 0.1, "mean_absolute_difference_in_changes_between_members_as_percent_of_their_mean_size": 3.0}}}, {"quantity": "the threshold at 0 K of dissociative attachment, with the electron on what remains, in eV", "methods_and_checks": ["A threshold is the least energy that an electron has to bring for the parts at rest, with no barrier or resonance calculated, and a negative one means that the step gives out energy. Single points in PySCF, in a triple-zeta basis with diffuse functions (quadruple zeta for CCSD(T)), on ωB97X-D3(BJ) structures, with a shared spin–orbit shift and, unless the value is vertical, zero-point energy. A member may never have been made. Each ion has the lowest form that any start reached. Other isomers weren't searched for, and may lie lower. Thresholds of attachment aren't checked against measurements."], "members": [{"member": "e⁻ + SnEt2Cl → SnEt2⁻ + Cl", "ωB97M-V": 2.29, "PBE0-D3(BJ)": 2.3, "r²SCAN-D4": 2.3, "B2GP-PLYP-D3(BJ)": 2.24, "CCSD(T)": 2.16}, {"member": "e⁻ + SnEtCl2 → SnEtCl⁻ + Cl", "ωB97M-V": 1.39, "PBE0-D3(BJ)": 1.44, "r²SCAN-D4": 1.49, "B2GP-PLYP-D3(BJ)": 1.35, "CCSD(T)": 1.3}, {"member": "e⁻ + SnCl3 → SnCl2⁻ + Cl", "ωB97M-V": 0.25, "PBE0-D3(BJ)": 0.3, "r²SCAN-D4": 0.36, "B2GP-PLYP-D3(BJ)": 0.18, "CCSD(T)": 0.19}], "agreement": {"margin": 0.05, "all methods": {"on_each_member's_sign": {"agree": 3, "disagree": 0}, "on_each_pair's_order": {"agree": 3, "disagree": 0}}, "PBE0-D3(BJ) against ωB97M-V": {"on_each_member's_sign": {"agree": 3, "disagree": 0}, "on_each_pair's_order": {"agree": 3, "disagree": 0}, "mean_difference": 0.0367, "mean_absolute_difference_as_percent_of_the_mean_size": 2.8, "mean_absolute_difference_in_changes_between_members_as_percent_of_their_mean_size": 2.0}, "r²SCAN-D4 against ωB97M-V": {"on_each_member's_sign": {"agree": 3, "disagree": 0}, "on_each_pair's_order": {"agree": 3, "disagree": 0}, "mean_difference": 0.0733, "mean_absolute_difference_as_percent_of_the_mean_size": 5.6, "mean_absolute_difference_in_changes_between_members_as_percent_of_their_mean_size": 4.9}, "B2GP-PLYP-D3(BJ) against ωB97M-V": {"on_each_member's_sign": {"agree": 3, "disagree": 0}, "on_each_pair's_order": {"agree": 3, "disagree": 0}, "mean_difference": -0.0533, "mean_absolute_difference_as_percent_of_the_mean_size": 4.1, "mean_absolute_difference_in_changes_between_members_as_percent_of_their_mean_size": 1.5}, "CCSD(T) against ωB97M-V": {"on_each_member's_sign": {"agree": 3, "disagree": 0}, "on_each_pair's_order": {"agree": 3, "disagree": 0}, "mean_difference": -0.0933, "mean_absolute_difference_as_percent_of_the_mean_size": 7.1, "mean_absolute_difference_in_changes_between_members_as_percent_of_their_mean_size": 3.4}}}]}